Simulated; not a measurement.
{"formula": "Sr3Ag3Zn2", "space_group": "Cmcm", "property": "Bader charges", "method": {"name": "r²SCAN, with Bader's analysis of the density", "program": "our DFT code", "known_error": "In our tests on over 100 crystals, our DFT code's and VASP's mean charges of an element differed by 0.01 e in the median, and by about 0.3 e at most, in perchlorates, where our DFT code's match a calculation with all the electrons."}, "notes": ["Sites are numbered by element in the order of the structure's list, and are given only where an element's atoms differ by 0.05 e or more.", "A Bader charge is not an oxidation state: in a salt it's usually smaller, and in an alloy it also counts how the atoms share the space.", "Our own script averages the atoms' charges, and gives any maximum of the density on a bond between two like atoms of a non-metal or metalloid to those atoms.", "Electrons between the atoms, as in an electride, count as an atom's unless the density has a maximum there."], "structure": {"cell": {"a": 4.676, "b": 11.396, "c": 15.868}, "sites": [["Sr", "4c", 0, 0.1186, 0.25], ["Sr", "8f", 0, 0.4061, 0.104], ["Ag", "4c", 0, 0.8171, 0.25], ["Ag", "8f", 0, 0.1199, 0.0392], ["Zn", "8f", 0, 0.297, 0.5972]], "relaxed_in": "r²SCAN", "starting_structure": "a calculated one from the Alexandria database"}, "values": {"mean_charges_e": {"Sr": 1.31, "Ag": -1.04, "Zn": -0.4}, "charges_of_unlike_sites_e": {"Ag1": -1.37, "Ag2": -0.88}, "mean_basin_volumes_Å3": {"Sr": 21.7, "Ag": 32.8, "Zn": 23.9}}, "ground_state": {"method": "r²SCAN", "program": "our DFT code", "energy_above_hull_meV_per_atom": 11, "magnetic_order": "none"}, "run_times": {"this_property": ["Our DFT code, r²SCAN single point with Bader charges (16 atoms, 288 k-points): 26 s on 16 vCPUs (AMD EPYC)."]}}